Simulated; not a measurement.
{"formula": "AgMgUS4", "space_group": "Imma", "property": "electric field gradients and quadrupole couplings", "method": {"name": "r²SCAN", "program": "dft", "known_error": "In our tests on 74 crystals, none a known magnet or with a U, 83 quadrupole couplings lay typically 10% from the measured ones, but small ones can be far off, and in four salts with nearly degenerate d orbitals Fe's Mössbauer splittings were mostly 1.6 to 3 times too large."}, "notes": ["The gradients are for atoms at rest. Vzz is the tensor's principal value of largest size. A coupling is the size of eQVzz/h, for the isotope's tabulated quadrupole moment Q (Stone, IAEA, INDC(NDS)-0833, 2021). A site's number counts its element's sites in the structure's order.", "Spin–orbit coupling is left out, which can move the gradients at and beside U. In our tests it moved some heavy elements' by next to nothing, and Bi's in Bi₂Se₃ by over half.", "The gradients are those of the magnetic state, whose order, uneven filling of the orbitals or slight distortion can give a site a gradient or an asymmetry that the structure's symmetry forbids. Where it makes a site's atoms differ, the largest is given. An NQR line leaves out the hyperfine field of that order, which would split it.", "The remaining notes are on the crystal's structure and ground state.", "A partly filled 5f shell has several states in r²SCAN, and a calculation can end in one that is up to 0.1 eV per atom above the lowest, with another gap and another ranking of the magnetic orders.", "The ground state's moments on uranium are the spins alone, without the orbital moments that spin–orbit coupling brings. The real moments on uranium, and their order, may be quite different, or they may vanish.", "r²SCAN puts the filled 5f levels of uranium too high and the empty ones too low, so the real gap may be much wider than r²SCAN's.", "With spin–orbit coupling a gap in r²SCAN is usually too narrow, so it needn't be nearer the real one than the gap without.", "r²SCAN can choose the wrong magnetic order, or give one to a crystal that really has none."], "caution": "Some of these results are doubtful; see the notes after them.", "values": {"sites": {"Ag": {"Vzz_1e21_V_per_m2": -6.02, "asymmetry": 0.02}, "Mg": {"Vzz_1e21_V_per_m2": 0.5, "asymmetry": 0.22, "Vzz_axis": "along c (towards a neighbouring S)", "isotope": "25Mg", "quadrupole_coupling_size_MHz": 2.39, "highest_NQR_line_MHz": 0.709}, "U": {"Vzz_1e21_V_per_m2": null}, "S1": {"Vzz_1e21_V_per_m2": 3.11, "asymmetry": 0.19, "isotope": "33S", "quadrupole_coupling_size_MHz": 5.22, "highest_NQR_line_MHz": 2.62}, "S2": {"Vzz_1e21_V_per_m2": 2.45, "asymmetry": 0.18, "isotope": "33S", "quadrupole_coupling_size_MHz": 4.11, "highest_NQR_line_MHz": 2.06}}}, "structure": {"cell": {"a": 7.583, "b": 8.106, "c": 10.456}, "sites": [["Ag", "4e", 0, 0.25, 0.6588], ["Mg", "4c", 0.25, 0.25, 0.25], ["U", "4a", 0, 0, 0], ["S", "8h", 0, 0.0333, 0.2453], ["S", "8i", 0.2292, 0.25, 0.9971]], "relaxed_in": "r²SCAN", "starting_structure": "a calculated one from the Alexandria database"}, "ground_state": {"method": "r²SCAN", "program": "dft", "energy_above_hull_meV_per_atom": 5, "magnetic_order": "antiferromagnetic"}, "notes_on_the_results": {"notes": ["In 10²¹ V/m², Vzz comes out as +24.1 (asymmetry 0.92) at U. That isn't given as a value, since the f shell may be partly filled, and this calculation can't be relied on for which of its orbitals are filled.", "Where the asymmetry is near 1, Vzz's sign and axis say little.", "The remaining notes are on the crystal's structure and ground state.", "The ground state's band edges weren't searched for again with spin–orbit coupling, so its gap with that may be too wide."]}, "run_times": {"this_property": ["r²SCAN single point with electric field gradients (28 atoms, 64 k-points, spin-polarised): 96 s on 16 vCPUs (Intel Xeon)."]}}